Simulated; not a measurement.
{"material": "amorphous Si₆₂B₂₆Mg₁₂ oxynitride with 59% N", "family": "silicate glasses and oxynitrides", "design": {"base": "Si", "second": "B", "second_percent": 26, "third": "Mg", "third_percent": 12, "fourth": null, "fourth_percent": 0, "nitrogen": 59}, "nominal_atomic_percent": {"B": 11.06, "Mg": 5.1, "N": 33.91, "O": 23.56, "Si": 26.37}, "method": "The learned potential PET-MAD-S 1.6 cooled 6 melts of about 99 atoms (starting temperature 3800 to 4300 K) at 100 to 120 K/ps, with its pressure corrected to DFT's, to 45% of their starting temperature, and then to 300 K in a few ps. r²SCAN+rVV10 then relaxed each glass's atoms and volume at 0 K. Springs kept the hot anions from pairing. So fast a quench leaves more disorder than a real glass has, and the composition may really crystallise or unmix. VASP then calculated the cells in r²SCAN+rVV10 at one k-point, without spin. A cell counts as relaxed if no force is over 0.15 eV/Å. A learned potential proposes how the ions follow a strain or a field, and directions in which it slides are pinned. That can leave one cell's modulus a fifth too high. The moduli are Voigt's averages, an upper bound. Neighbours are counted within 1.32 times the cation's usual distance to its three nearest anions, and their means are over the cations. The mean bond length averages each kind of bond's median. The formation energy is from the elements' crystals and molecules, whose runs had their own cutoff and k-meshes, with no correction. The electrons' responses are plain r²SCAN's. The spectrum is of independent electrons on a finer mesh, with the empty bands raised by HSE06's shift. Tauc's line is fitted where α is 30,000 to 200,000 per cm, and no gap is given where it ends well below the cells' lowest transitions. The index is at 633 nm, from ε∞ in a finite field, with that spectrum's dispersion.", "check_against_measurements": {"summary": "Against measurements on dense films and bulk glasses of oxides and oxynitrides, this method's mean error, and its root-mean-square error in a change, were: density 1% low and 5% (45 cases); Young's modulus 18% low and 21% (29 cases); index 1% high and 3% (34 cases); dielectric constant κ 3% low and 37% (76 cases); Tauc gap 13% low and 23% (31 cases, and 1 with no value). Over amorphous materials of all sorts, they were 1% high and 2% for 50 bond lengths, and 1% high and 13% for 53 coordination numbers. No formation energy or thermal conductivity was compared.", "properties": {"density": {"bar": "met", "least_change_taken_as_resolved": "12%"}, "Young's modulus": {"bar": "missed, with an error in a change of 21% (23% among films), against a bar of 11% and 64% for predicting no change", "least_change_taken_as_resolved": "26%"}, "refractive index": {"bar": "missed, with an error in a change of 4.1% among films, against a bar of 3.5% and 19% for predicting no change", "least_change_taken_as_resolved": "7%"}, "dielectric constant κ": {"bar": "missed, with an error in a change of 37% (45% among films), against a bar of 15% and 90% for predicting no change", "least_change_taken_as_resolved": "45%"}, "Tauc gap": {"bar": "missed, with an error in a change of 23%, against a bar of 9% and 39% for predicting no change", "least_change_taken_as_resolved": "26%"}, "mean bond length": {"bar": "missed, with an error in a change of 2.7% among films, against a bar of 2% and 22% for predicting no change", "least_change_taken_as_resolved": "4%"}, "mean coordination number": {"bar": "missed, with an error in a change of 13% (15% among films), against a bar of 10% and 69% for predicting no change", "least_change_taken_as_resolved": "17%"}}}, "density_g_per_cm3": {"mean": 2.703, "standard_error": 0.027, "cells": 6}, "youngs_modulus_gpa": {"mean": 160.576, "standard_error": 8.194, "cells": 6}, "refractive_index": {"mean": 1.82, "standard_error": 0.007, "cells": 4}, "static_dielectric_constant": {"mean": 7.132, "standard_error": 0.112, "cells": 4}, "tauc_gap_ev": {"mean": 4.76, "standard_error": 0.306, "cells": 4}, "mean_coordination": {"mean": 3.802, "standard_error": 0.023, "cells": 6}, "mean_bond_length_angstrom": {"mean": 1.704, "standard_error": 0.004, "cells": 6}, "formation_energy_ev_per_atom": {"mean": -1.726, "standard_error": 0.013, "cells": 6}, "reuss_lower_bound_on_youngs_modulus_gpa": 143.836, "neighbours": {"B": {"N": {"number": 2.258, "median_distance_angstrom": 1.454}, "O": {"number": 0.742, "median_distance_angstrom": 1.397}}, "Mg": {"N": {"number": 2.633, "median_distance_angstrom": 2.135}, "O": {"number": 1.867, "median_distance_angstrom": 2.056}}, "N": {"B": {"number": 0.738, "median_distance_angstrom": 1.454}, "Mg": {"number": 0.391, "median_distance_angstrom": 2.135}, "Si": {"number": 2.02, "median_distance_angstrom": 1.732}}, "O": {"B": {"number": 0.35, "median_distance_angstrom": 1.397}, "Mg": {"number": 0.4, "median_distance_angstrom": 2.056}, "Si": {"number": 1.579, "median_distance_angstrom": 1.643}}, "Si": {"N": {"number": 2.599, "median_distance_angstrom": 1.732}, "O": {"number": 1.408, "median_distance_angstrom": 1.643}}}, "spectrum": {"note": "Near and below the gap it includes the defect states that so fast a quench leaves.", "photon_energy_ev": [3.8, 4.3, 4.8, 5.3, 5.8, 6.3, 6.8, 7.3, 7.8], "epsilon_2": [0.0, 0.016, 0.056, 0.203, 0.377, 0.79, 1.141, 1.569, 1.985]}, "notes_on_the_results": {"remarks": ["HSE06's highest filled and lowest empty levels at Γ, which may be a defect's, lie 4.55, 3.90, 4.55, 4.68 eV apart in the cells. It puts the six levels on each side of the gap 0.93 eV further apart, on average, than r²SCAN does.", "Tauc's line is fitted to the cells' mean r²SCAN spectrum of independent electrons, raised by that much, where α is 30,000 to 200,000 cm⁻¹. α first reaches 10,000 cm⁻¹ at 4.95 eV and 100,000 cm⁻¹ at 6.25 eV.", "The cells' own indices are 1.810, 1.836, 1.827, 1.807, and those cells' mean density is 2.690 g/cm³."]}, "run_times": ["melt and quench on the learned potential PET-MAD-S 1.6 (with VASP's single points, to correct its pressure), 6 runs (96 to 101 atoms): 4,671 to 5,143 s each on 4 vCPUs (AMD EPYC).", "r²SCAN+rVV10 relaxation in VASP, 6 runs (96 to 101 atoms): 159 to 452 s each on 16 vCPUs (AMD EPYC).", "r²SCAN response to a field in VASP, 4 runs (96 to 101 atoms): 905 to 2,482 s each on 16 vCPUs (AMD EPYC).", "r²SCAN+rVV10 force constants in VASP, 4 runs (96 to 101 atoms): 343 to 544 s each on 16 vCPUs (AMD EPYC).", "r²SCAN+rVV10 elastic constants in VASP, 6 runs (96 to 101 atoms): 738 to 2,128 s each on 16 vCPUs (AMD EPYC).", "HSE06 levels in VASP, 4 runs (96 to 101 atoms): 66 to 143 s each on 16 vCPUs (AMD EPYC).", "r²SCAN optical spectrum in VASP, 4 runs (96 to 101 atoms): 447 to 1,012 s each on 16 vCPUs (AMD EPYC)."]}